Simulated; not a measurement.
{"formula": "La12GaSi5", "space_group": "Immm", "property": "electric field gradients and quadrupole couplings", "method": {"name": "r²SCAN", "program": "dft", "known_error": "In our tests on 74 crystals, 83 quadrupole couplings of various elements lay typically 10% from the measured ones, and within 25% four times in five, though small ones can be far off."}, "notes": ["The gradients are for atoms at rest. Vzz is the tensor's principal value of largest size. A coupling is the size of eQVzz/h, for the isotope's tabulated quadrupole moment Q (Stone, IAEA, INDC(NDS)-0833, 2021). A site's number counts its element's sites in the structure's order."], "caution": "Some of these results are doubtful; see the notes after them.", "structure": {"cell": {"a": 9.924, "b": 10.327, "c": 10.572}, "sites": [["La", "8l", 0, 0.198, 0.2564], ["La", "8m", 0.2874, 0, 0.1766], ["La", "8n", 0.2378, 0.3237, 0], ["Ga", "2a", 0, 0, 0], ["Si", "2c", 0.5, 0.5, 0], ["Si", "4h", 0, 0.38, 0.5], ["Si", "4j", 0.5, 0, 0.3879]], "relaxed_in": "r²SCAN", "starting_structure": "a calculated one from the Alexandria database"}, "values": {"sites": {"La1": {"Vzz_1e21_V_per_m2": 15.9, "asymmetry": 0.58, "isotope": "139La", "quadrupole_coupling_size_MHz": 79.3, "highest_NQR_line_MHz": 16.4}, "La2": {"Vzz_1e21_V_per_m2": -9.72, "asymmetry": 0.81, "isotope": "139La", "quadrupole_coupling_size_MHz": 48.4, "highest_NQR_line_MHz": 9.65}, "La3": {"Vzz_1e21_V_per_m2": -11.3, "asymmetry": 0.59, "isotope": "139La", "quadrupole_coupling_size_MHz": 56.4, "highest_NQR_line_MHz": 11.7}, "Ga": {"Vzz_1e21_V_per_m2": -4.79, "asymmetry": 0.73, "Vzz_axis": "along c", "isotope": "69Ga", "quadrupole_coupling_size_MHz": 19.8, "highest_NQR_line_MHz": 10.7}, "Si1": {"Vzz_1e21_V_per_m2": 2.11, "asymmetry": 0.7}, "Si2": {"Vzz_1e21_V_per_m2": 3.18, "asymmetry": 0.11}, "Si3": {"Vzz_1e21_V_per_m2": -1.68, "asymmetry": 0.17}}}, "ground_state": {"method": "r²SCAN", "program": "dft", "energy_above_hull_meV_per_atom": 38, "magnetic_order": "none"}, "notes_on_the_results": {"notes": ["By Löwdin's projections, Ga's p orbital along the axis of Vzz holds 0.88 electrons, and the two across it 0.83 each on average. These counts move charge from anions to cations, so they compare only between sites with like neighbours, and to about 0.03 electron. In our tests an imbalance of under 0.2 electron followed the gradient poorly.", "At La1, La2, La3, Si1, Si2 and Si3, a coarser mesh of k-points may change the gradient by up to a quarter, or by 0.04 × 10²¹ V/m² where it is small.", "Where the asymmetry is near 1, Vzz's sign and axis say little."]}, "run_times": {"this_property": ["r²SCAN single point with electric field gradients, 2 runs (18 atoms): 17 s (192 k-points) and 26 s (7×7×7 k-mesh) on 16 vCPUs (AMD EPYC).", "r²SCAN single point (18 atoms, 192 k-points): 27 s on 16 vCPUs (AMD EPYC).", "Together these used 19 vCPU-minutes."]}}